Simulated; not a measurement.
{"material": "amorphous Nb₀.₇Si₀.₃O₂.₃₅ on SiGe", "family": "amorphous insulators on silicon, germanium and other cubic channels", "design": {"channel": "SiGe", "host": "Nb", "guest": "Si", "share": 0.3, "nitrogen": 0}, "what": "one periodic stack of amorphous Nb₀.₇Si₀.₃O₂.₃₅ and SiGe(001), with two interfaces", "formula": "Nb26Ge44O103Si55", "method": "A stack is periodic, with two abrupt interfaces on SiGe(001), and has no native oxide, interlayer, hydrogen or fixed charge. The insulator has just enough extra anions to take the electrons of the faces' cut bonds. The channel is an unstrained, ordered cell of eight atoms, and not a random alloy. The insulator was melted and quenched between the faces by the learned potential PET-MAD, with every mass set to 25 u, under restraints that keep the channel whole, its back bonds free of anions, the anions apart and the film unpolarised. Then r²SCAN relaxed it for up to about eight steps at one k-point, with the channel's inner planes held, and lined up the two sides by the potentials at their atoms. The insulator's edges are medians over 6 cells of the glass alone, which PET-MAD quenched and r²SCAN relaxed. They are from PBE0 with 1/ε∞ of exact exchange, in one snapshot of PET-MAD's zero-point and 300 K vibrations. The channel's edges are HSE06's at r²SCAN's lattice, with the valence edge raised as spin–orbit coupling raises r²SCAN's. The code is our DFT code, but for the channel's lattice and spin–orbit shift and the glass's ε∞, which are VASP's.", "check_against_measurements": {"summary": "This method failed its check, against internal photoemission from one group on 12 channels and photoemission from seven groups on silicon. Between channels, a change in the insulator's conduction edge over the channel's valence edge was 0.68 eV off (root mean square), where 0.5 was allowed and predicting no change gives 0.70. A change of insulator was 0.69 eV off for electrons, against 0.64, and 0.87 for holes, against 0.92. Without silica, both were about twice as far off as predicting no change. Against internal photoemission, the conduction edges of insulators other than silica lay 0.5 eV too low on silicon, on average, and 0.5 eV too high on germanium. Barriers for holes were 0.7 eV too high on average, and Al₂O₃'s and HfO₂'s on silicon 0.9 to 2.3 eV too high. Nine of the alloy channels weren't compared, SiGe among them. The channel's gap, which the barrier for electrons subtracts, is unchecked, as are the density, the permittivity and the bonds.", "properties": {}}, "caveats": ["The potential feels no long-range field, and it sets where the ions near the interface end up, and so the interface's dipole. Melting eight pairs again in r²SCAN moved their mean barriers by up to 0.7 eV, and the standard errors leave that out.", "A stack has a gap if r²SCAN gives it over 0.3 eV at its one k-point. The others are averaged in, and the mean is unsound if they are the majority.", "By our own rule, a cell is partly crystallised if its cations' strongest Bragg peak is over half a perfect crystal's. Glassy ones have 0.15 to 0.4 of it, and some lie between.", "The hybrid's gaps of these glasses can miss those of real films by about 2 eV either way. Silica's is 9.9 eV against a measured 8.9 (Afanas'ev and Stesmans, 2000)."], "this_stack": {"electron_barrier_ev": 0.264, "hole_barrier_ev": 4.569, "r2scan_gap_at_one_k_point_ev": 0.062}, "mean_of_all_stacks": {"electron_barrier_ev": 0.455, "hole_barrier_ev": 4.378, "percent_with_a_gap": 60.0}, "partly_crystallised": false, "strongest_bragg_peak_of_the_cations": 0.2, "mean_atom_of_the_channel_faces": {"bonds_to_insulator_anions": 2.125, "bonds_to_insulator_cations": 0.062, "bonds_along_the_face": 0.0, "share_with_under_four_bonds": 0.0}, "largest_force_left_ev_angstrom": 0.251, "quench_ps": 13.8, "structure_from_learned_potential": {"lattice_angstrom": [[11.106, 0.0, 0.0], [0.0, 11.106, 0.0], [0.0, 0.0, 35.793]], "sites_fractional": [["Si", 0.9714, 0.9752, 0.3874], ["Ge", 0.2765, 0.2735, 0.3873], ["Si", 0.0469, 0.5119, 0.4053], ["Ge", 0.2364, 0.732, 0.3864], ["Si", 0.5373, 0.0301, 0.386], ["Ge", 0.7322, 0.2525, 0.3825], ["Si", 0.4931, 0.4727, 0.3859], ["Ge", 0.7816, 0.7505, 0.3841], ["Si", 0.1167, 0.3834, 0.3542], ["Ge", 0.3852, 0.1248, 0.3489], ["Si", 0.1214, 0.8788, 0.35], ["Ge", 0.3857, 0.6212, 0.35], ["Si", 0.6176, 0.378, 0.3422], ["Ge", 0.8814, 0.1275, 0.3496], ["Si", 0.6284, 0.8728, 0.3507], ["Ge", 0.902, 0.6075, 0.3476], ["Si", 0.0062, 0.2539, 0.3123], ["Ge", 0.248, 0.0027, 0.3117], ["Si", 0.0054, 0.751, 0.3098], ["Ge", 0.2457, 0.5013, 0.3121], ["Si", 0.4999, 0.2472, 0.3078], ["Ge", 0.7484, 0.0018, 0.3108], ["Si", 0.5046, 0.7517, 0.3115], ["Ge", 0.7516, 0.5073, 0.3093], ["Si", 0.1223, 0.125, 0.2715], ["Ge", 0.3778, 0.375, 0.2715], ["Si", 0.1223, 0.625, 0.2715], ["Ge", 0.3778, 0.875, 0.2715], ["Si", 0.6223, 0.125, 0.2715], ["Ge", 0.8778, 0.375, 0.2715], ["Si", 0.6223, 0.625, 0.2715], ["Ge", 0.8778, 0.875, 0.2715], ["Si", 0.0027, 0.0, 0.2327], ["Ge", 0.2472, 0.25, 0.2327], ["Si", 0.0027, 0.5, 0.2327], ["Ge", 0.2472, 0.75, 0.2327], ["Si", 0.5027, 0.0, 0.2327], ["Ge", 0.7472, 0.25, 0.2327], ["Si", 0.5027, 0.5, 0.2327], ["Ge", 0.7472, 0.75, 0.2327], ["Si", 0.1223, 0.375, 0.1939], ["Ge", 0.3778, 0.125, 0.1939], ["Si", 0.1223, 0.875, 0.1939], ["Ge", 0.3778, 0.625, 0.1939], ["Si", 0.6223, 0.375, 0.1939], ["Ge", 0.8778, 0.125, 0.1939], ["Si", 0.6223, 0.875, 0.1939], ["Ge", 0.8778, 0.625, 0.1939], ["Si", 0.0027, 0.25, 0.1551], ["Ge", 0.2472, 0.0, 0.1551], ["Si", 0.0027, 0.75, 0.1551], ["Ge", 0.2472, 0.5, 0.1551], ["Si", 0.5027, 0.25, 0.1551], ["Ge", 0.7472, 0.0, 0.1551], ["Si", 0.5027, 0.75, 0.1551], ["Ge", 0.7472, 0.5, 0.1551], ["Si", 0.1223, 0.125, 0.1164], ["Ge", 0.3778, 0.375, 0.1164], ["Si", 0.1223, 0.625, 0.1164], ["Ge", 0.3778, 0.875, 0.1164], ["Si", 0.6223, 0.125, 0.1164], ["Ge", 0.8778, 0.375, 0.1164], ["Si", 0.6223, 0.625, 0.1164], ["Ge", 0.8778, 0.875, 0.1164], ["Si", 0.0013, 0.005, 0.078], ["Ge", 0.2509, 0.2445, 0.0777], ["Si", 0.0025, 0.5035, 0.0774], ["Ge", 0.2484, 0.7472, 0.0759], ["Si", 0.5105, 0.9962, 0.0776], ["Ge", 0.7403, 0.2497, 0.0748], ["Si", 0.5049, 0.4994, 0.0739], ["Ge", 0.7468, 0.7445, 0.077], ["Si", 0.1298, 0.3797, 0.0419], ["Ge", 0.3898, 0.1258, 0.0392], ["Si", 0.1196, 0.88, 0.0398], ["Ge", 0.386, 0.6323, 0.0343], ["Si", 0.6121, 0.3669, 0.0308], ["Ge", 0.8735, 0.1208, 0.0379], ["Si", 0.6048, 0.8501, 0.0397], ["Ge", 0.8808, 0.6253, 0.0358], ["Si", 0.9945, 0.2702, 0.0067], ["Ge", 0.2797, 0.9757, 0.0029], ["Si", 0.9809, 0.7831, 0.0006], ["Ge", 0.2573, 0.4878, 0.9964], ["Si", 0.4553, 0.2649, 0.9907], ["Ge", 0.7524, 0.9597, 0.0051], ["Si", 0.451, 0.7427, 0.9783], ["Ge", 0.7747, 0.4718, 0.9953], ["O", 0.2981, 0.759, 0.432], ["Si", 0.2359, 0.2417, 0.8462], ["O", 0.7014, 0.6529, 0.8946], ["O", 0.0368, 0.3107, 0.7646], ["Nb", 0.2874, 0.8284, 0.725], ["O", 0.1154, 0.6731, 0.5691], ["O", 0.2617, 0.8143, 0.6095], ["O", 0.4118, 0.2552, 0.757], ["O", 0.6566, 0.6846, 0.7171], ["Nb", 0.624, 0.3219, 0.7298], ["O", 0.658, 0.5907, 0.7893], ["O", 0.3884, 0.3822, 0.4002], ["O", 0.9889, 0.8958, 0.8784], ["O", 0.9964, 0.2353, 0.6966], ["O", 0.7653, 0.0085, 0.8891], ["O", 0.3928, 0.1254, 0.482], ["Si", 0.9007, 0.899, 0.6586], ["Nb", 0.6582, 0.4266, 0.5478], ["O", 0.0265, 0.4872, 0.6019], ["O", 0.5378, 0.4682, 0.7177], ["O", 0.7766, 0.3495, 0.7102], ["O", 0.0103, 0.5086, 0.5198], ["O", 0.8974, 0.717, 0.7212], ["Si", 0.0981, 0.6357, 0.9364], ["Nb", 0.9728, 0.197, 0.8051], ["O", 0.4736, 0.9905, 0.4249], ["Nb", 0.7444, 0.5077, 0.4401], ["O", 0.8736, 0.8696, 0.9853], ["O", 0.287, 0.2156, 0.8878], ["O", 0.1191, 0.0873, 0.7735], ["O", 0.779, 0.1928, 0.9448], ["O", 0.2767, 0.4318, 0.5654], ["O", 0.4761, 0.1826, 0.9532], ["Si", 0.4798, 0.016, 0.4693], ["O", 0.0847, 0.9114, 0.5742], ["O", 0.1726, 0.6973, 0.9022], ["O", 0.8703, 0.4793, 0.7643], ["O", 0.3096, 0.161, 0.8152], ["O", 0.0934, 0.2256, 0.8413], ["O", 0.8977, 0.1142, 0.756], ["O", 0.7524, 0.4999, 0.947], ["Si", 0.2804, 0.2172, 0.4768], ["Nb", 0.0417, 0.6707, 0.6956], ["O", 0.7253, 0.4963, 0.4892], ["Si", 0.2868, 0.7121, 0.6408], ["O", 0.3514, 0.5983, 0.6212], ["O", 0.8803, 0.9458, 0.6158], ["O", 0.7088, 0.4323, 0.8612], ["O", 0.5783, 0.5121, 0.4199], ["Nb", 0.0396, 0.059, 0.4777], ["O", 0.8736, 0.8757, 0.3999], ["O", 0.1665, 0.7019, 0.7293], ["Nb", 0.054, 0.0932, 0.7202], ["Si", 0.9046, 0.0142, 0.874], ["O", 0.7975, 0.527, 0.5627], ["O", 0.1644, 0.6351, 0.6533], ["Si", 0.3533, 0.4461, 0.5275], ["O", 0.8594, 0.3087, 0.8151], ["O", 0.5108, 0.3279, 0.8406], ["O", 0.0697, 0.7408, 0.967], ["O", 0.6347, 0.1319, 0.3978], ["Si", 0.1837, 0.8023, 0.5717], ["O", 0.2679, 0.3762, 0.8296], ["O", 0.8752, 0.5661, 0.8417], ["O", 0.8841, 0.1489, 0.481], ["O", 0.391, 0.6405, 0.9504], ["O", 0.9198, 0.512, 0.4273], ["Nb", 0.7842, 0.4801, 0.8097], ["Nb", 0.5428, 0.6079, 0.7506], ["O", 0.8873, 0.7525, 0.5615], ["O", 0.1829, 0.8196, 0.8275], ["O", 0.8974, 0.3638, 0.9859], ["O", 0.0192, 0.0411, 0.4256], ["Nb", 0.958, 0.5793, 0.5652], ["O", 0.3741, 0.8678, 0.9796], ["O", 0.0526, 0.22, 0.9675], ["Nb", 0.9187, 0.9117, 0.565], ["O", 0.4221, 0.7267, 0.7474], ["O", 0.1363, 0.4723, 0.4424], ["O", 0.9511, 0.0009, 0.6867], ["O", 0.9684, 0.1193, 0.899], ["O", 0.2951, 0.5643, 0.5053], ["O", 0.1533, 0.1712, 0.4966], ["O", 0.4581, 0.7144, 0.8765], ["Nb", 0.9449, 0.3754, 0.7258], ["O", 0.4963, 0.4662, 0.5316], ["O", 0.2606, 0.8165, 0.5341], ["O", 0.2605, 0.9687, 0.8902], ["Nb", 0.4105, 0.3582, 0.8011], ["O", 0.2529, 0.0617, 0.9606], ["Nb", 0.7312, 0.0511, 0.7559], ["Nb", 0.649, 0.0862, 0.9201], ["O", 0.773, 0.8469, 0.6742], ["O", 0.161, 0.5218, 0.9566], ["O", 0.2172, 0.1605, 0.7157], ["O", 0.6174, 0.0485, 0.4823], ["O", 0.5207, 0.4632, 0.9027], ["O", 0.9778, 0.9505, 0.5109], ["O", 0.1175, 0.7149, 0.4793], ["O", 0.3191, 0.3393, 0.4981], ["Nb", 0.8225, 0.5416, 0.899], ["O", 0.429, 0.5081, 0.7832], ["O", 0.4332, 0.8912, 0.4873], ["O", 0.7896, 0.026, 0.5476], ["O", 0.5782, 0.7493, 0.9558], ["O", 0.9129, 0.3776, 0.9009], ["O", 0.6705, 0.0029, 0.9644], ["Nb", 0.5265, 0.6393, 0.9125], ["O", 0.7441, 0.6784, 0.4268], ["O", 0.9098, 0.0582, 0.8307], ["O", 0.7527, 0.3388, 0.4235], ["O", 0.6456, 0.3493, 0.7779], ["Nb", 0.1358, 0.5578, 0.487], ["Nb", 0.2746, 0.8262, 0.4804], ["Si", 0.7648, 0.7797, 0.7148], ["O", 0.3536, 0.3655, 0.981], ["O", 0.1605, 0.9345, 0.7146], ["Nb", 0.2912, 0.1183, 0.7613], ["O", 0.6305, 0.3716, 0.5913], ["O", 0.6322, 0.1477, 0.7231], ["O", 0.6971, 0.2711, 0.5246], ["O", 0.3393, 0.7859, 0.6767], ["Nb", 0.3464, 0.0864, 0.9183], ["O", 0.9935, 0.785, 0.6574], ["O", 0.1043, 0.6433, 0.3957], ["Nb", 0.9258, 0.2466, 0.931], ["Si", 0.5891, 0.3654, 0.8776], ["O", 0.2422, 0.2239, 0.4334], ["O", 0.0102, 0.5033, 0.6972], ["Nb", 0.2104, 0.4884, 0.6129], ["O", 0.9657, 0.6076, 0.9181], ["Nb", 0.1542, 0.8425, 0.874], ["O", 0.1892, 0.9563, 0.4687], ["O", 0.6655, 0.0684, 0.7983], ["O", 0.6232, 0.2368, 0.8946], ["Nb", 0.7448, 0.1232, 0.5081], ["O", 0.7404, 0.8835, 0.7457], ["O", 0.2248, 0.3704, 0.6422], ["O", 0.3615, 0.9703, 0.7516], ["O", 0.4966, 0.0195, 0.9042]]}, "structure_after_r2scan": {"lattice_angstrom": [[11.106, 0.0, 0.0], [0.0, 11.106, 0.0], [0.0, 0.0, 35.793]], "sites_fractional": [["Si", 0.9707, 0.9698, 0.3877], ["Ge", 0.2791, 0.273, 0.3869], ["Si", 0.0423, 0.5126, 0.4025], ["Ge", 0.2349, 0.7299, 0.3863], ["Si", 0.5366, 0.0312, 0.3876], ["Ge", 0.7317, 0.2497, 0.3836], ["Si", 0.4929, 0.4683, 0.3869], ["Ge", 0.7787, 0.7513, 0.3838], ["Si", 0.1195, 0.38, 0.3543], ["Ge", 0.3859, 0.1239, 0.3493], ["Si", 0.1219, 0.8764, 0.3503], ["Ge", 0.3853, 0.619, 0.3512], ["Si", 0.6177, 0.374, 0.3432], ["Ge", 0.8822, 0.1272, 0.351], ["Si", 0.6251, 0.8722, 0.352], ["Ge", 0.8978, 0.6078, 0.3482], ["Si", 0.006, 0.2528, 0.3122], ["Ge", 0.2478, 0.0016, 0.3115], ["Si", 0.0037, 0.749, 0.31], ["Ge", 0.2464, 0.4996, 0.3121], ["Si", 0.4996, 0.2464, 0.3078], ["Ge", 0.7475, 0.0006, 0.3117], ["Si", 0.5032, 0.7507, 0.3117], ["Ge", 0.7499, 0.5045, 0.3095], ["Si", 0.1223, 0.125, 0.2715], ["Ge", 0.3778, 0.375, 0.2715], ["Si", 0.1223, 0.625, 0.2715], ["Ge", 0.3778, 0.875, 0.2715], ["Si", 0.6223, 0.125, 0.2715], ["Ge", 0.8778, 0.375, 0.2715], ["Si", 0.6223, 0.625, 0.2715], ["Ge", 0.8778, 0.875, 0.2715], ["Si", 0.0027, 0.0, 0.2327], ["Ge", 0.2472, 0.25, 0.2327], ["Si", 0.0027, 0.5, 0.2327], ["Ge", 0.2472, 0.75, 0.2327], ["Si", 0.5027, 0.0, 0.2327], ["Ge", 0.7472, 0.25, 0.2327], ["Si", 0.5027, 0.5, 0.2327], ["Ge", 0.7472, 0.75, 0.2327], ["Si", 0.1223, 0.375, 0.1939], ["Ge", 0.3778, 0.125, 0.1939], ["Si", 0.1223, 0.875, 0.1939], ["Ge", 0.3778, 0.625, 0.1939], ["Si", 0.6223, 0.375, 0.1939], ["Ge", 0.8778, 0.125, 0.1939], ["Si", 0.6223, 0.875, 0.1939], ["Ge", 0.8778, 0.625, 0.1939], ["Si", 0.0027, 0.25, 0.1551], ["Ge", 0.2472, 0.0, 0.1551], ["Si", 0.0027, 0.75, 0.1551], ["Ge", 0.2472, 0.5, 0.1551], ["Si", 0.5027, 0.25, 0.1551], ["Ge", 0.7472, 0.0, 0.1551], ["Si", 0.5027, 0.75, 0.1551], ["Ge", 0.7472, 0.5, 0.1551], ["Si", 0.1223, 0.125, 0.1164], ["Ge", 0.3778, 0.375, 0.1164], ["Si", 0.1223, 0.625, 0.1164], ["Ge", 0.3778, 0.875, 0.1164], ["Si", 0.6223, 0.125, 0.1164], ["Ge", 0.8778, 0.375, 0.1164], ["Si", 0.6223, 0.625, 0.1164], ["Ge", 0.8778, 0.875, 0.1164], ["Si", 0.0016, 0.0041, 0.0789], ["Ge", 0.2505, 0.244, 0.0786], ["Si", 0.002, 0.5028, 0.0778], ["Ge", 0.2494, 0.7455, 0.0767], ["Si", 0.5124, 0.9948, 0.0779], ["Ge", 0.7403, 0.2493, 0.0757], ["Si", 0.503, 0.4995, 0.0742], ["Ge", 0.7465, 0.7454, 0.0772], ["Si", 0.125, 0.3742, 0.0426], ["Ge", 0.3872, 0.1227, 0.0405], ["Si", 0.1189, 0.877, 0.0413], ["Ge", 0.3798, 0.6269, 0.0342], ["Si", 0.6098, 0.3642, 0.0317], ["Ge", 0.8716, 0.1178, 0.0392], ["Si", 0.6028, 0.8474, 0.0386], ["Ge", 0.8807, 0.6241, 0.036], ["Si", 0.9892, 0.2646, 0.0085], ["Ge", 0.2772, 0.9724, 0.0052], ["Si", 0.9821, 0.7814, 0.002], ["Ge", 0.2505, 0.4806, 0.9985], ["Si", 0.4524, 0.2611, 0.993], ["Ge", 0.7549, 0.9578, 0.0071], ["Si", 0.4495, 0.7407, 0.9812], ["Ge", 0.772, 0.4682, 0.9983], ["O", 0.3002, 0.7562, 0.4321], ["Si", 0.2386, 0.2356, 0.8483], ["O", 0.6978, 0.6481, 0.8959], ["O", 0.0372, 0.2996, 0.7674], ["Nb", 0.2983, 0.8101, 0.7281], ["O", 0.1457, 0.637, 0.5733], ["O", 0.2711, 0.7964, 0.6121], ["O", 0.4205, 0.2428, 0.7574], ["O", 0.6722, 0.6622, 0.7211], ["Nb", 0.6264, 0.2954, 0.7325], ["O", 0.6527, 0.5636, 0.7932], ["O", 0.3893, 0.3793, 0.4036], ["O", 0.9869, 0.8914, 0.8836], ["O", 0.0045, 0.2163, 0.7003], ["O", 0.7617, 0.0047, 0.8903], ["O", 0.3791, 0.1184, 0.4847], ["Si", 0.9114, 0.8728, 0.6589], ["Nb", 0.6788, 0.411, 0.5391], ["O", 0.0694, 0.4423, 0.6009], ["O", 0.549, 0.4477, 0.721], ["O", 0.781, 0.3235, 0.7127], ["O", 0.0638, 0.466, 0.5194], ["O", 0.9143, 0.6972, 0.7242], ["Si", 0.0941, 0.632, 0.9382], ["Nb", 0.9786, 0.1793, 0.8067], ["O", 0.4721, 0.9947, 0.427], ["Nb", 0.7466, 0.5069, 0.4403], ["O", 0.876, 0.869, 0.9866], ["O", 0.2916, 0.2072, 0.8892], ["O", 0.1285, 0.0794, 0.7743], ["O", 0.7651, 0.2055, 0.941], ["O", 0.3238, 0.4145, 0.5636], ["O", 0.4739, 0.1776, 0.9557], ["Si", 0.4726, 0.0141, 0.4715], ["O", 0.0887, 0.8717, 0.5753], ["O", 0.1677, 0.6889, 0.9031], ["O", 0.8703, 0.4613, 0.7665], ["O", 0.3145, 0.1667, 0.8148], ["O", 0.0982, 0.2088, 0.843], ["O", 0.9069, 0.0925, 0.7578], ["O", 0.7487, 0.4956, 0.9494], ["Si", 0.2644, 0.2026, 0.475], ["Nb", 0.0584, 0.65, 0.6979], ["O", 0.7261, 0.5008, 0.492], ["Si", 0.298, 0.6953, 0.6435], ["O", 0.3726, 0.587, 0.6244], ["O", 0.8861, 0.9066, 0.6154], ["O", 0.7135, 0.4178, 0.8656], ["O", 0.5811, 0.5096, 0.4205], ["Nb", 0.0338, 0.0306, 0.4795], ["O", 0.8718, 0.8727, 0.4013], ["O", 0.1808, 0.6804, 0.7327], ["Nb", 0.0605, 0.0706, 0.7206], ["Si", 0.9026, 0.0085, 0.8769], ["O", 0.8509, 0.4538, 0.5573], ["O", 0.1817, 0.6134, 0.6571], ["Si", 0.3786, 0.4169, 0.5216], ["O", 0.8675, 0.2926, 0.8188], ["O", 0.5153, 0.3444, 0.8375], ["O", 0.0728, 0.7392, 0.9687], ["O", 0.6358, 0.1302, 0.4003], ["Si", 0.1983, 0.7728, 0.5735], ["O", 0.2664, 0.3734, 0.834], ["O", 0.8747, 0.5547, 0.8427], ["O", 0.8752, 0.115, 0.4883], ["O", 0.3863, 0.6428, 0.9512], ["O", 0.9211, 0.5064, 0.4284], ["Nb", 0.7886, 0.4599, 0.8129], ["Nb", 0.5506, 0.5884, 0.7523], ["O", 0.9115, 0.6996, 0.5621], ["O", 0.1758, 0.819, 0.8298], ["O", 0.8902, 0.3563, 0.9879], ["O", 0.0177, 0.0288, 0.4277], ["Nb", 0.9952, 0.5292, 0.5637], ["O", 0.3724, 0.8671, 0.9811], ["O", 0.0447, 0.2126, 0.9692], ["Nb", 0.9248, 0.8626, 0.5647], ["O", 0.4354, 0.7149, 0.7495], ["O", 0.1422, 0.4601, 0.4367], ["O", 0.9622, 0.9825, 0.6848], ["O", 0.9619, 0.1188, 0.9006], ["O", 0.3392, 0.5447, 0.5013], ["O", 0.1394, 0.153, 0.4951], ["O", 0.4528, 0.7138, 0.8782], ["Nb", 0.9462, 0.3591, 0.7279], ["O", 0.5166, 0.382, 0.5169], ["O", 0.2752, 0.7941, 0.5364], ["O", 0.2579, 0.9613, 0.8932], ["Nb", 0.4004, 0.3511, 0.8016], ["O", 0.2503, 0.06, 0.9628], ["Nb", 0.741, 0.0278, 0.758], ["Nb", 0.6448, 0.0832, 0.9212], ["O", 0.7864, 0.8238, 0.6775], ["O", 0.1551, 0.5168, 0.9584], ["O", 0.2264, 0.1386, 0.7149], ["O", 0.605, 0.0501, 0.4881], ["O", 0.5176, 0.4599, 0.9033], ["O", 0.9768, 0.9157, 0.5131], ["O", 0.1432, 0.678, 0.4829], ["O", 0.2863, 0.3332, 0.4952], ["Nb", 0.8173, 0.5383, 0.9024], ["O", 0.416, 0.4958, 0.7798], ["O", 0.4326, 0.8858, 0.4885], ["O", 0.7834, 0.9714, 0.5489], ["O", 0.5761, 0.7434, 0.9578], ["O", 0.9235, 0.3806, 0.9034], ["O", 0.6771, 0.0076, 0.9657], ["Nb", 0.5185, 0.6369, 0.9141], ["O", 0.7467, 0.674, 0.4268], ["O", 0.9145, 0.0436, 0.8327], ["O", 0.7534, 0.3397, 0.4245], ["O", 0.6617, 0.3197, 0.7794], ["Nb", 0.1756, 0.52, 0.4835], ["Nb", 0.281, 0.8064, 0.4821], ["Si", 0.7809, 0.7573, 0.7182], ["O", 0.3515, 0.3618, 0.9827], ["O", 0.165, 0.9114, 0.7185], ["Nb", 0.2991, 0.1073, 0.7607], ["O", 0.6229, 0.471, 0.5791], ["O", 0.6375, 0.1207, 0.7263], ["O", 0.7134, 0.2351, 0.5421], ["O", 0.3488, 0.7715, 0.6795], ["Nb", 0.3468, 0.0787, 0.9212], ["O", 0.008, 0.7622, 0.6598], ["O", 0.1019, 0.6465, 0.3981], ["Nb", 0.9211, 0.2476, 0.9323], ["Si", 0.5839, 0.361, 0.8783], ["O", 0.2376, 0.2092, 0.4314], ["O", 0.0172, 0.485, 0.6997], ["Nb", 0.2506, 0.466, 0.6102], ["O", 0.9582, 0.6096, 0.9214], ["Nb", 0.1513, 0.8373, 0.8767], ["O", 0.1827, 0.9317, 0.4733], ["O", 0.6797, 0.0462, 0.801], ["O", 0.5961, 0.225, 0.8922], ["Nb", 0.7398, 0.0929, 0.5169], ["O", 0.7555, 0.8597, 0.7495], ["O", 0.2769, 0.3505, 0.6399], ["O", 0.3677, 0.9576, 0.754], ["O", 0.494, 0.0049, 0.9089]]}, "definitions": "The barrier for holes is the channel's valence edge less the insulator's, and that for electrons is the insulator's conduction edge less the channel's. By our own rule, the glass's valence edge passes over one filled level for every 20 anions, which in oxides usually puts it 0.2 to 0.7 eV under the highest, and with nitrogen can put it further. Its conduction edge passes over up to as many empty levels that are spread over fewer than ten atoms.", "run_times": ["r²SCAN and HSE06 on the channel's crystal in our DFT code (8 atoms): 40 s on 16 vCPUs (AMD EPYC).", "melt, quench and vibrations of the glass with PET-MAD, 6 runs (104 atoms): 1,826 to 2,383 s each on 4 vCPUs (AMD EPYC, Intel Xeon).", "r²SCAN relaxation of the glass in our DFT code, 6 runs (104 atoms): 190 to 416 s each on 16 vCPUs (AMD EPYC).", "levels of the glass in our DFT code, once with HSE06 and twice with dielectric-dependent PBE0, 6 runs (104 atoms): 345 to 528 s each on 16 vCPUs (AMD EPYC).", "melt and quench of the insulator on the channel with PET-MAD, 10 runs (228 atoms): 919 to 1,543 s each on 16 vCPUs (AMD EPYC).", "r²SCAN relaxation of the stack in our DFT code, 10 runs (228 atoms): 334 to 1,679 s each on 16 vCPUs (AMD EPYC, Intel Xeon)."]}